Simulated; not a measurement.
{"formula": "Y2Au", "space_group": "Pnma", "property": "Bader charges", "method": {"name": "r²SCAN, with Bader's analysis of the density", "program": "our DFT code", "known_error": "In our tests on over 100 crystals, our DFT code's and VASP's mean charges of an element differed by 0.01 e in the median, and by about 0.3 e at most, in perchlorates, where our DFT code's match a calculation with all the electrons."}, "notes": ["A Bader charge is not an oxidation state: in a salt it's usually smaller, and in an alloy it also counts how the atoms share the space.", "Our own script averages the atoms' charges, and gives any maximum of the density on a bond between two like atoms of a non-metal or metalloid to those atoms.", "Electrons between the atoms, as in an electride, count as an atom's unless the density has a maximum there.", "The values leave out spin–orbit coupling."], "values": {"mean_charges_e": {"Y": 1.48, "Au": -2.96}, "mean_basin_volumes_Å3": {"Y": 18.6, "Au": 42.1}}, "structure": {"cell": {"a": 7.144, "b": 4.977, "c": 8.919}, "sites": [["Y", "4c", 0.0122, 0.25, 0.1735], ["Y", "4c", 0.146, 0.25, 0.5837], ["Au", "4c", 0.2429, 0.25, 0.9034]], "relaxed_in": "r²SCAN", "starting_structure": "a measured one from the Crystallography Open Database"}, "ground_state": {"method": "r²SCAN", "program": "our DFT code", "energy_above_hull_meV_per_atom": 0, "magnetic_order": "none"}, "run_times": {"this_property": ["Our DFT code, r²SCAN single point with Bader charges (12 atoms, 280 k-points): 15 s on 16 vCPUs (Intel Xeon)."]}}